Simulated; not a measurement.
{"formula": "Co3RhAl4", "space_group": "P4/mmm", "property": "magnetic moments under pressure", "method": {"name": "r²SCAN, from cells of slightly less and more volume with the shape and atoms relaxed, at 0 K", "program": "dft", "known_error": "In our tests of r²SCAN on three strongly magnetic metals, the net moment's fall with pressure was within 12% of the measured one in two of them, but three times too small in YFe₂, and in 29 crystals whose d ln m/d ln V was 1 or more, another meta-GGA found no magnetic order in half, and typically differed by a factor of two in the rest."}, "notes": ["The remaining notes are on the crystal's structure and ground state.", "r²SCAN puts the magnetic metals Cr, Fe and Co too low in energy beside many of their compounds, so one that has been made can seem unstable, most of all where that element is among its competing phases.", "r²SCAN can give a metal moments that are too large, or that the real one lacks, and can choose the wrong order."], "structure": {"cell": {"a": 2.887, "c": 11.376}, "sites": [["Co", "1a", 0, 0, 0], ["Co", "2g", 0, 0, 0.2441], ["Rh", "1b", 0, 0, 0.5], ["Al", "2h", 0.5, 0.5, 0.1219], ["Al", "2h", 0.5, 0.5, 0.3645]], "relaxed_in": "r²SCAN", "starting_structure": "a calculated one from the Alexandria database"}, "values": {"log_moment_slope_with_log_volume": 2.93, "hydrostatic_bulk_modulus_GPa": 191}, "ground_state": {"method": "r²SCAN", "program": "dft", "energy_above_hull_meV_per_atom": 7, "magnetic_order": "ferrimagnetic", "kind_of_order_is_decided_in_this_method": false}, "notes_on_the_results": {"notes": ["With 2% less and more volume (steps of 0.02 in ln V), and the shape and atoms relaxed, in the same magnetic order, the pressure changes by +3.99 and −3.64 GPa, which is a bulk modulus of 191 GPa. Each 1% of volume changes a by 0.35% and c by 0.30%.", "The integral of the spin density's size, which is 0.30 μB per atom, changes by −5.78% when squeezed and by +5.96% when stretched, so d ln m/d ln V is 2.93. The net moment changes by −0.005 and +0.003 μB per formula unit."]}, "run_times": {"this_property": ["r²SCAN relaxation in a fixed cell, 5 runs (8 atoms, 864 k-points, spin-polarised): from 11 s (1 step) to 19 s (3 steps) on 16 vCPUs (AMD EPYC), summing to 73 s."]}}